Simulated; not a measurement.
{"formula": "TaSbO4", "space_group": "Cmc2_1", "property": "band gap", "method": {"name": "HSE06, without phonons or spin–orbit coupling, but for the values that name the coupling", "program": "dft", "known_error": "In our tests on 25 oxides of early transition metals to which it gave 2 to 4 eV, HSE06 missed the measured gap, mostly an edge of absorption, by 0.4 eV on average, and was usually too wide."}, "notes": ["HSE06's band edges were sought on its k-mesh, at points where the ground state's bands lie at or near their edges, and where its own levels pointed to a narrower gap. So a place that symmetry doesn't fix is usually taken from those bands, and is only rough.", "The change that spin–orbit coupling makes to the gap is from HSE06 made self-consistent with it.", "Coordinates of k are in the reciprocal axes of the conventional cell."], "values": {"band_gap_eV": 3.91, "gap_type": "indirect", "valence_top_at": "near k = (0.02, 0, 0.39)", "conduction_bottom_at": "Γ", "least_direct_gap_eV": 4.18, "least_direct_gap_at": "near k = (0, 0, 0.25)", "band_gap_with_spin_orbit_eV": 3.87, "least_direct_gap_with_spin_orbit_eV": 4.15}, "measured": ["Measured on SbTaO4 (phase not stated): band gap 3.7 eV (powder).", "Measured on TaSbO4 (Pna21): band gap 3.7 eV (powder, diffuse reflectance)."], "structure": {"cell": {"a": 3.924, "b": 14.711, "c": 5.749}, "sites": [["Ta", "4a", 0, 0.0899, 0], ["Sb", "4a", 0, 0.3279, 0.0762], ["O", "4a", 0, 0.0134, 0.2586], ["O", "4a", 0, 0.1742, 0.7122], ["O", "4a", 0, 0.1999, 0.1833], ["O", "4a", 0, 0.3984, 0.4231]], "relaxed_in": "r²SCAN", "starting_structure": "a calculated one from the Alexandria database"}, "ground_state": {"method": "r²SCAN", "program": "dft", "energy_above_hull_meV_per_atom": 57, "band_gap_eV": 3.06, "band_gap_with_spin_orbit_eV": 3.01, "magnetic_order": "none"}, "notes_on_the_results": {"notes": ["The remaining notes are on the crystal's structure and ground state.", "The crystal lies 57 meV per atom above another structure of this formula, one from the Materials Project in space group Pnna."]}, "run_times": {"this_property": ["HSE06 single point with band energies, 2 runs (12 atoms, 36 k-points): 14 s (bands at 2 k-points) and 32 s (bands at 8 k-points) on 16 vCPUs (Intel Xeon).", "HSE06+SOC single point with band energies (12 atoms, 36 k-points, bands at 2 k-points): 1.7 min on 16 vCPUs (Intel Xeon).", "Together these used 39 vCPU-minutes."]}}